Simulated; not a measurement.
{"formula": "C2H5CdN3O5S", "space_group": "P-1", "property": "surface energy and band edges", "of": {"face": "(1 -1 2)", "termination": "O, with HO at 0.21 Å beneath it as cut"}, "method": {"name": "r²SCAN+rVV10 on a slab, with HSE06 for the band edges that are marked so", "program": "dft", "known_error": "In our tests on ten faces, ionisation energies were on average 0.4 eV off in HSE06 and 0.8 in r²SCAN, and up to 1.1 and 1.7 too low (MgO), and seven faces' affinities 0.3 and 0.4 eV off on average, and up to 0.9 and 1.2; the surface energy is untested."}, "notes": ["The band edges are the crystal's own, and leave out the face's states in the gap.", "The cut breaks 3.5 Cd–O (2.31 to 2.32 Å) bonds per nm², besides 1.8 H···O (1.80 Å) hydrogen bonds, for the two new faces together.", "The slab is bare and stoichiometric. A learned potential (PET-OMat) chose its cut and starting positions, from which r²SCAN+rVV10 relaxed it, with its middle held. A reconstruction may have been missed.", "The remaining notes are on the crystal's structure and ground state.", "The gap in r²SCAN+rVV10 is typically 20 to 30% too narrow, by our tests."], "values": {"surface_energy_J_per_m2": 0.31, "ionisation_energy_eV": 7.21, "electron_affinity_eV": 2.1, "ionisation_energy_hse06_eV": 8.03, "electron_affinity_hse06_eV": 1.63, "gap_at_face_eV": 4.36, "filled_surface_states_above_valence_top_eV": 0.53, "empty_surface_states_below_conduction_bottom_eV": 0.23, "tensile_surface_stress_averaged_over_directions_N_per_m": 0.7, "outer_atoms_move_out_from_slab_middle_A": {"O": -0.13}}, "structure": {"cell": {"a": 5.517, "b": 7.774, "c": 9.347, "alpha": 77.82, "beta": 72.68, "gamma": 86.57}, "sites": [["Cd", "1a", 0, 0, 0], ["Cd", "1h", 0.5, 0.5, 0.5], ["C", "2i", 0.0034, 0.5663, 0.7706], ["C", "2i", 0.2958, 0.7301, 0.773], ["O", "2i", 0.2233, 0.2657, 0.5339], ["O", "2i", 0.2565, 0.9476, 0.1593], ["O", "2i", 0.2935, 0.6954, 0.3517], ["O", "2i", 0.3324, 0.137, 0.8034], ["O", "2i", 0.4615, 0.6811, 0.0841], ["N", "2i", 0.0889, 0.3419, 0.1208], ["N", "2i", 0.0951, 0.7629, 0.8824], ["N", "2i", 0.2468, 0.6084, 0.7011], ["H", "2i", 0.0379, 0.2763, 0.5642], ["H", "2i", 0.1065, 0.5262, 0.2558], ["H", "2i", 0.2704, 0.3395, 0.044], ["H", "2i", 0.2574, 0.1924, 0.6247], ["H", "2i", 0.4762, 0.7953, 0.7444], ["S", "2i", 0.4203, 0.7976, 0.1941]], "relaxed_in": "r²SCAN+rVV10", "starting_structure": "a measured one from the Crystallography Open Database", "slab": {"atoms": 204, "thickness_A": 19.7, "surface_cell": {"a": 9.8, "b": 12.15, "gamma": 107.3}}}, "ground_state": {"method": "r²SCAN+rVV10", "program": "dft", "energy_above_hull_meV_per_atom": 146, "magnetic_order": "none"}, "run_times": {"this_property": ["The learned potential PET-OMat, first guess at the structure, which DFT may not use (34 atoms): 17 s on 4 vCPUs (Intel Xeon).", "The learned potential PET-OMat, screening and relaxations of candidate slabs, 4 runs: from 3.7 min (at most 128 atoms, 1 face) to 10 min (at most 128 atoms, 12 faces) on 16 vCPUs (Intel Xeon), summing to 30 min.", "r²SCAN+rVV10 relaxation in a fixed cell, 6 runs (cell with vacuum): from 47 s (102 atoms, 6 k-points, 8 steps) to 2.5 min (204 atoms, 4 k-points, 7 steps) on 16 vCPUs, summing to 9.6 min.", "r²SCAN+rVV10 single point, 11 runs: from 7 s (34 atoms, 48 k-points) to 98 s (170 atoms, 9 k-points, cell with vacuum) on 16 vCPUs, summing to 6.1 min.", "r²SCAN+rVV10 single point with band energies, 5 runs: from 5 s (34 atoms, 16 k-points, bands at 1 k-point) to 2.8 min (170 atoms, 9 k-points, bands at 14 k-points, cell with vacuum) on 16 vCPUs, summing to 6.7 min.", "HSE06 single point with band energies (34 atoms, 16 k-points, bands at 2 k-points): 21 s on 16 vCPUs (AMD EPYC).", "HSE06 single point, 2 runs (cell with vacuum): 1.8 min (102 atoms, 4 k-points) and 1.8 min (136 atoms, 2 k-points) on 16 vCPUs (AMD EPYC).", "Together these used 15 vCPU-hours.", "These runs were for 3 cuts of its faces together."]}}